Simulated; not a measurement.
{"formula": "TaNbW2B4", "space_group": "Pmm2", "property": "Bader charges", "method": {"name": "r²SCAN, with Bader's analysis of the density", "program": "our DFT code", "known_error": "In our tests on over 100 crystals, our DFT code's and VASP's mean charges of an element differed by 0.01 e in the median, and by about 0.3 e at most, in perchlorates, where our DFT code's match a calculation with all the electrons."}, "notes": ["Sites are numbered by element in the order of the structure's list, and are given only where an element's atoms differ by 0.05 e or more.", "A Bader charge is not an oxidation state: in a salt it's usually smaller, and in an alloy it also counts how the atoms share the space.", "Our own script averages the atoms' charges, and gives any maximum of the density on a bond between two like atoms of a non-metal or metalloid to those atoms.", "Electrons between the atoms, as in an electride, count as an atom's unless the density has a maximum there.", "The values leave out spin–orbit coupling."], "values": {"mean_charges_e": {"Ta": 1.35, "Nb": 1.25, "W": 0.59, "B": -0.94}, "charges_of_unlike_sites_e": {"B1": -0.9, "B2": -0.92, "B3": -0.95, "B4": -1.01}, "mean_basin_volumes_Å3": {"Ta": 11.8, "Nb": 11.8, "W": 14.0, "B": 8.7}}, "structure": {"cell": {"a": 3.123, "b": 3.227, "c": 8.564}, "sites": [["Ta", "1a", 0, 0, 0], ["Nb", "1b", 0, 0.5, 0.5002], ["W", "1c", 0.5, 0, 0.2896], ["W", "1d", 0.5, 0.5, 0.7913], ["B", "1a", 0, 0, 0.7083], ["B", "1b", 0, 0.5, 0.2072], ["B", "1c", 0.5, 0, 0.5885], ["B", "1d", 0.5, 0.5, 0.0865]], "relaxed_in": "r²SCAN", "starting_structure": "a calculated one, made by putting other elements into a structure from the Materials Project or the Crystallography Open Database and relaxing it with the learned potential PET-OMat"}, "ground_state": {"method": "r²SCAN", "program": "our DFT code", "energy_above_hull_meV_per_atom": 0, "magnetic_order": "none"}, "run_times": {"this_property": ["Our DFT code, r²SCAN single point with Bader charges (8 atoms, 968 k-points): 34 s on 4 vCPUs (AMD EPYC)."]}}